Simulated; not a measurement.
{"material": "P6/mmm TaB₂(10-12) on P6₃/mmc VP(10-10)", "family": "joints between two conductors", "design": {"substrate": "VP", "film": "TaB2", "fit": 1}, "method": "One abrupt interface between two stoichiometric slabs in vacuum, at 0 K, with the film strained to the substrate. Indices are on the axes of each space group's standard setting. Each crystal was relaxed beforehand in r²SCAN+rVV10 in VASP. The learned potential PET-MAD ranked its faces and endings, and with D3 chose the arrangement, and but for magnetic metals and some other magnets set the film's thinning and inner displacements and each slab's far face, which DFT holds as they are. r²SCAN+rVV10 in our DFT code (PAW, 480 eV, dipole correction) relaxed up to 6 Å on each side of the interface, and the same atoms of each slab alone, for up to three pairs of endings. The values are those of the pair with the highest work of separation less the cost of its two cuts, which is the potential's less what the bare slabs gain in DFT.", "check_against_measurements": {"summary": "The works were compared with published values for 30 pairs. The 6 pairs of solid elements, whose values rest on estimated surface energies, were 0.27 J/m² off (root mean square), but the 24 of a metal on a carbide, nitride or boride, mostly measured as liquid drops and then raised by 28% (the median by which the solid metals' calculated surface energies exceed their liquids' measured surface tensions), were 1.3 J/m² too high on average, and their differences hardly beat predicting none (1.15 against 1.26 J/m²). The work functions of 41 faces, nearly all of elements, were 0.31 eV off, and 0.11 eV too low on average. Works between other compounds, and the distance, are unchecked. About a fifth of the library was added after this comparison: most of its magnets, ordered alloys and semimetals, every crystal of over 24 atoms, and those with Pr, Nd or a noble gas.", "properties": {"work of separation": {"bar": "missed, with an error in a change of 1.18 J/m², against a bar of 0.45 and 1.44 for predicting no change", "least_change_taken_as_resolved": "1.45 J/m²"}, "contact potential": {"bar": "missed, with an error in a change of 0.41 eV, against a bar of 0.30 and 0.82 for predicting no change", "least_change_taken_as_resolved": "0.45 eV"}}}, "warnings": ["Nothing tests how far the two crystals would react in time, or whether this interface could be grown. Other faces, endings or oxygen contents can give very different values."], "substrate": {"formula": "VP", "space_group": "P6_3/mmc", "lattice_lengths_A": [3.137, 3.137, 6.195], "face": "(10-10)", "cells_in_the_ending": 1, "outer_planes_before_relaxing": "P, V₂ at 0.9 Å, P at 1.8 Å, P at 2.7 Å", "on_the_relaxed_bare_face": "each element's outermost atom lies at a depth of 0.0 Å for P and 1.0 Å for V", "bare_work_function_eV": 4.9}, "film": {"formula": "TaB2", "space_group": "P6/mmm", "lattice_lengths_A": [3.082, 3.082, 3.31], "face": "(10-12)", "cells_in_the_ending": 1, "outer_planes_before_relaxing": "Ta, B at 0.5 Å, B at 0.9 Å, Ta at 1.4 Å", "on_the_relaxed_bare_face": "each element's outermost atom lies at a depth of 0.0 Å for Ta and 0.0 Å for B", "note": "The lattice lengths are the unstrained crystal's, and the bare levels the strained film's.", "bare_work_function_eV": 4.14}, "fit": "2 cells of TaB₂(10-12) on 2 of VP(10-10), with [1-210] along [0001], in 38.9 Å² and 88 atoms; the film is strained by +0.5% and −0.1% in the plane and +0.0% along its normal", "values": {"work_of_separation_J_per_m2": 2.73, "shortest_distance_across_A": 2.51, "contact_potential_eV": -0.76}, "standard_errors": {"work_of_separation_J_per_m2": 0.02, "contact_potential_eV": 0.43, "shortest_distance_across_A": 0.25}, "definitions": {"work_of_separation_J_per_m2": "The energy to part the interface into two relaxed slabs, with the film still strained.", "shortest_distance_across_A": "The shortest distance between an atom of the substrate and one of the film.", "contact_potential_eV": "The film's work function less the substrate's, on the bare faces that join.", "standard_errors": "Rough allowances for tied endings, a field in a slab, charge in r²SCAN's bands or a semimetal's gap on the k-mesh. They aren't statistical, and leave out the method's own error."}, "search": ["the learned potential PET-MAD, with D3's dispersion, relaxed 32 placings of 2 pairs of endings, and has a work of separation of 3.01 J/m² for this one", "VP ends, before relaxing and in one cell of its face, in P, V₂ at 0.9 Å, P at 1.8 Å, P at 2.7 Å", "TaB₂ ends, before relaxing and in one cell of its face, in Ta, B at 0.5 Å, B at 0.9 Å, Ta at 1.4 Å"], "other_endings": ["in the same DFT with TaB₂ ending in B, B at 0.5 Å, Ta at 0.9 Å, B at 1.4 Å, which ranks 0.05 J/m² behind: contact potential +0.11 eV and work of separation 2.69 J/m², with a bare work function of 5.01 eV for TaB₂ and B–P nearest across (its joined cell's furthest atom, of P, moved 0.49 Å)", "another pair of endings ties with the first, in this ranking or in the potential's alone, so its values could have come first"], "bonding": "shortest distance across 2.51 Å (Ta–P, the film's atom first); contacts within 1.17 times their covalent radii and 0.7 Å of both atoms' shortest: Ta–P 12.9 per nm² at 2.51–2.83 Å, Ta–V 5.1 per nm² at 2.72 Å, B–V 5.1 per nm² at 2.73 Å", "structure": {"cell_A": [[0.0, 6.195, 0.0], [-6.275, 0.0, 0.0], [0.0, 0.0, 38.4]], "symbols": "P V V P P V V P P V V P P V V P P V V P P V V P P V V P P V V P P V V P P V V P B B Ta B B Ta B B Ta B B Ta B B Ta B B Ta B B Ta B B Ta B B Ta B B Ta B B Ta B B Ta B B Ta B B Ta B B Ta B B Ta", "substrate_atoms": 40, "positions_from_the_learned_potential_A": [[-1.57, 1.55, 6.96], [-3.14, 0.1, 8.03], [-3.14, 2.99, 8.03], [-1.57, 4.65, 8.71], [-3.14, 1.55, 9.79], [-1.57, 6.17, 10.62], [-1.57, 3.12, 10.63], [-0.0, 4.65, 11.53], [-1.57, 1.55, 12.42], [-3.14, 0.0, 13.33], [-3.14, 3.1, 13.33], [-1.57, 4.65, 14.23], [-3.14, 1.55, 15.12], [-1.6, 0.01, 16.02], [-1.6, 3.09, 16.02], [-6.27, 4.65, 16.77], [-1.7, 1.55, 17.9], [-3.16, 6.17, 18.92], [-3.15, 3.12, 18.93], [-1.31, 4.64, 19.75], [-4.71, 1.55, 6.96], [-0.0, 0.1, 8.03], [-0.0, 2.99, 8.03], [-4.71, 4.65, 8.71], [-6.27, 1.55, 9.79], [-4.71, 6.17, 10.62], [-4.71, 3.12, 10.63], [-3.14, 4.65, 11.53], [-4.71, 1.55, 12.42], [-6.27, 0.0, 13.33], [-6.27, 3.1, 13.33], [-4.71, 4.65, 14.23], [-6.27, 1.55, 15.14], [-4.67, 0.01, 16.02], [-4.67, 3.09, 16.02], [-3.12, 4.65, 17.04], [-4.63, 1.55, 17.9], [-0.04, 0.03, 18.44], [-0.04, 3.07, 18.43], [-4.84, 4.64, 19.31], [-1.43, 3.07, 31.44], [-0.64, 1.53, 31.19], [-2.9, 1.53, 30.61], [-5.35, 1.53, 30.39], [-4.61, 6.17, 29.93], [-0.67, 3.08, 29.25], [-3.09, 3.08, 28.83], [-2.3, 1.53, 28.36], [-4.68, 1.53, 27.93], [-0.76, 1.53, 27.43], [-0.0, 6.17, 26.97], [-2.39, 3.08, 26.52], [-4.77, 3.08, 26.05], [-4.02, 1.53, 25.59], [-0.14, 1.53, 25.11], [-2.51, 1.53, 24.63], [-1.76, 6.17, 24.17], [-4.13, 3.06, 23.72], [-0.23, 3.07, 23.25], [-5.74, 1.53, 22.81], [-1.85, 1.53, 22.33], [-4.14, 1.53, 21.7], [-3.45, 6.17, 21.38], [-5.73, 6.16, 21.07], [-1.43, 6.17, 31.44], [-0.64, 4.62, 31.19], [-2.9, 4.62, 30.61], [-5.35, 4.62, 30.39], [-4.61, 3.08, 29.93], [-0.67, 6.17, 29.25], [-3.09, 6.17, 28.83], [-2.3, 4.63, 28.36], [-4.68, 4.63, 27.93], [-0.76, 4.63, 27.43], [-0.0, 3.08, 26.97], [-2.39, 6.17, 26.52], [-4.77, 6.17, 26.05], [-4.02, 4.62, 25.58], [-0.13, 4.62, 25.11], [-2.51, 4.62, 24.64], [-1.76, 3.08, 24.17], [-4.13, 6.19, 23.72], [-0.23, 6.18, 23.26], [-5.72, 4.62, 22.83], [-1.83, 4.62, 22.31], [-4.16, 4.63, 21.89], [-3.45, 3.09, 21.37], [-5.73, 3.09, 21.06]], "relaxed_positions_A": [[-1.57, 1.55, 6.96], [-3.14, 0.1, 8.03], [-3.14, 2.99, 8.03], [-1.57, 4.65, 8.71], [-3.14, 1.55, 9.79], [-1.57, 6.17, 10.62], [-1.57, 3.12, 10.63], [-0.0, 4.65, 11.53], [-1.57, 1.55, 12.42], [-3.14, 0.0, 13.33], [-3.14, 3.1, 13.33], [-1.57, 4.65, 14.23], [-3.15, 1.55, 15.13], [-1.61, 0.01, 16.02], [-1.61, 3.09, 16.02], [-6.29, 4.65, 16.81], [-1.66, 1.55, 17.88], [-3.14, 6.16, 18.83], [-3.14, 3.13, 18.83], [-1.38, 4.64, 19.85], [-4.71, 1.55, 6.96], [-0.0, 0.1, 8.03], [-0.0, 2.99, 8.03], [-4.71, 4.65, 8.71], [-6.27, 1.55, 9.79], [-4.71, 6.17, 10.62], [-4.71, 3.12, 10.63], [-3.14, 4.65, 11.53], [-4.71, 1.55, 12.42], [-6.27, 0.0, 13.33], [-6.27, 3.1, 13.33], [-4.71, 4.65, 14.23], [-6.27, 1.55, 15.14], [-4.69, 0.0, 16.04], [-4.69, 3.09, 16.04], [-3.13, 4.65, 17.01], [-4.66, 1.55, 17.92], [-0.05, 0.01, 18.53], [-0.05, 3.09, 18.53], [-4.81, 4.64, 19.38], [-1.44, 3.08, 31.59], [-0.65, 1.53, 31.34], [-2.92, 1.53, 30.77], [-5.36, 1.53, 30.55], [-4.62, 6.18, 30.09], [-0.68, 3.08, 29.41], [-3.1, 3.08, 28.98], [-2.32, 1.54, 28.52], [-4.69, 1.54, 28.09], [-0.78, 1.54, 27.59], [-0.02, 6.18, 27.13], [-2.4, 3.08, 26.68], [-4.77, 3.08, 26.22], [-4.02, 1.54, 25.75], [-0.11, 1.54, 25.28], [-2.49, 1.54, 24.79], [-1.73, 6.18, 24.32], [-4.1, 3.09, 23.91], [-0.19, 3.08, 23.39], [-5.7, 1.54, 22.94], [-1.81, 1.54, 22.54], [-4.1, 1.54, 21.85], [-3.4, 6.18, 21.55], [-5.68, 6.16, 21.17], [-1.44, 6.18, 31.59], [-0.65, 4.63, 31.34], [-2.92, 4.63, 30.77], [-5.36, 4.63, 30.55], [-4.62, 3.08, 30.09], [-0.68, 6.18, 29.41], [-3.1, 6.18, 28.98], [-2.32, 4.63, 28.52], [-4.69, 4.63, 28.09], [-0.78, 4.63, 27.59], [-0.02, 3.08, 27.13], [-2.4, 6.18, 26.68], [-4.77, 6.18, 26.22], [-4.01, 4.63, 25.74], [-0.12, 4.63, 25.26], [-2.48, 4.63, 24.82], [-1.73, 3.09, 24.32], [-4.1, 6.18, 23.91], [-0.19, 6.18, 23.39], [-5.68, 4.63, 22.95], [-1.8, 4.63, 22.47], [-4.1, 4.63, 22.03], [-3.4, 3.08, 21.55], [-5.68, 3.11, 21.17]], "largest_force_eV_per_A": 0.042}, "run_times": ["structure search with the learned potential PET-MAD and D3 (88 atoms): 121 s on 16 vCPUs (AMD EPYC).", "r²SCAN+rVV10 relaxation of a slab in our DFT code, 5 runs (40 to 88 atoms): 63 to 290 s each on 16 vCPUs (AMD EPYC, Intel Xeon).", "r²SCAN+rVV10 single point of a slab in our DFT code, 5 runs (40 to 88 atoms): 32 to 150 s each on 16 vCPUs (AMD EPYC)."]}